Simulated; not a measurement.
{"formula": "PrNdO2Cl2", "space_group": "P4mm", "property": "Bader charges", "method": {"name": "r²SCAN, with Bader's analysis of the density", "program": "our DFT code", "known_error": "In our tests on ten compounds of lanthanides with 4f in the core, our DFT code's charge on the lanthanide was 0.03 to 0.08 e higher than VASP's, and no other element's differed by more."}, "notes": ["A Bader charge is not an oxidation state: in a salt it's usually smaller, and in an alloy it also counts how the atoms share the space.", "Our own script averages the atoms' charges, and gives any maximum of the density on a bond between two like atoms of a non-metal or metalloid to those atoms.", "The remaining notes are on the crystal's structure and ground state.", "Pr and Nd are calculated as trivalent, with their 4f electrons held in the core, so those moments and levels are left out. Their PAW files are pslibrary's, regenerated with an added f projector that was set by agreement with VASP.", "Pr's filled 4f level can really lie above the anions' bands, and narrow the gap greatly.", "The gap in r²SCAN is usually too narrow, unless a real 4f level lies inside it."], "values": {"mean_charges_e": {"Pr": 2.19, "Nd": 2.18, "O": -1.38, "Cl": -0.8}, "mean_basin_volumes_Å3": {"Pr": 17.7, "Nd": 17.2, "O": 12.9, "Cl": 26.2}}, "structure": {"cell": {"a": 4.072, "c": 6.825}, "sites": [["Pr", "1a", 0, 0, 0], ["Nd", "1b", 0.5, 0.5, 0.3489], ["O", "2c", 0.5, 0, 0.1772], ["Cl", "1a", 0, 0, 0.5462], ["Cl", "1b", 0.5, 0.5, 0.803]], "relaxed_in": "r²SCAN", "starting_structure": "a calculated one from the Open Quantum Materials Database"}, "ground_state": {"method": "r²SCAN", "program": "our DFT code", "energy_above_hull_meV_per_atom": 1, "magnetic_order_without_4f_moments": "none"}, "run_times": {"this_property": ["Our DFT code, r²SCAN single point with Bader charges (6 atoms, 384 k-points): 8 s on 4 vCPUs (Intel Xeon)."]}}